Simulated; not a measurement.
{"formula": "La2Ir4AuSn3", "space_group": "P-4m2", "property": "Bader charges", "method": {"name": "r²SCAN, with Bader's analysis of the density", "program": "our DFT code", "known_error": "In our tests on over 100 crystals, our DFT code's and VASP's mean charges of an element differed by 0.01 e in the median, and by about 0.3 e at most, in perchlorates, where our DFT code's match a calculation with all the electrons."}, "notes": ["Sites are numbered by element in the order of the structure's list, and are given only where an element's atoms differ by 0.05 e or more.", "A Bader charge is not an oxidation state: in a salt it's usually smaller, and in an alloy it also counts how the atoms share the space.", "Our own script averages the atoms' charges, and gives any maximum of the density on a bond between two like atoms of a non-metal or metalloid to those atoms.", "Electrons between the atoms, as in an electride, count as an atom's unless the density has a maximum there.", "The values leave out spin–orbit coupling."], "structure": {"cell": {"a": 4.379, "c": 11.249}, "sites": [["La", "2g", 0, 0.5, 0.2558], ["Ir", "1a", 0, 0, 0], ["Ir", "1b", 0.5, 0.5, 0], ["Ir", "2g", 0, 0.5, 0.6425], ["Au", "1c", 0.5, 0.5, 0.5], ["Sn", "1d", 0, 0, 0.5], ["Sn", "2g", 0, 0.5, 0.8724]], "relaxed_in": "r²SCAN", "starting_structure": "a calculated one from the Alexandria database"}, "values": {"mean_charges_e": {"La": 1.68, "Ir": -1.11, "Au": -0.52, "Sn": 0.54}, "charges_of_unlike_sites_e": {"Ir1": -1.0, "Ir2": -0.99, "Ir3": -1.23, "Sn1": 0.58, "Sn2": 0.52}, "mean_basin_volumes_Å3": {"La": 21.7, "Ir": 24.0, "Au": 21.3, "Sn": 18.4}}, "ground_state": {"method": "r²SCAN", "program": "our DFT code", "energy_above_hull_meV_per_atom": 77, "magnetic_order": "none"}, "run_times": {"this_property": ["Our DFT code, r²SCAN single point with Bader charges (10 atoms, 384 k-points): 65 s on 4 vCPUs (Intel Xeon)."]}}